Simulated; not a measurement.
{"formula": "Cs4Br3Cl", "space_group": "Cmmm", "property": "spin–orbit splittings at the band edges", "method": {"name": "r²SCAN with spin–orbit coupling", "program": "dft", "known_error": "In our tests on 11 semiconductors with no atom heavier than tellurium, r²SCAN's split-off energies were typically 5% under the measured ones (in Carrier and Wei, arXiv:cond-mat/0403409), while its gaps are usually too narrow, and its spin splittings have had only one test against measurement (Sakano et al., arXiv:1205.3005)."}, "notes": ["The bands, and so the gap, were made self-consistent with spin–orbit coupling, with no atom moved.", "The crystal has an inversion, which with time reversal keeps every level twofold, so no band's spins are split.", "The remaining notes are on the crystal's structure and ground state.", "The gap of a halide in r²SCAN+rVV10 is typically 25 to 35% too narrow, by our tests."], "values": {"r²SCAN_gap_without_the_coupling_eV": 5.07, "r²SCAN_gap_with_the_coupling_eV": 4.92, "valence_top_at": "Γ", "conduction_bottom_at": "Γ", "valence_spin_splitting_meV": 0, "valence_spin_splitting_coefficient_α_eV_Å": 0, "conduction_spin_splitting_meV": 0, "conduction_spin_splitting_coefficient_α_eV_Å": 0}, "structure": {"cell": {"a": 10.111, "b": 14.298, "c": 5.055}, "sites": [["Cs", "4g", 0.2417, 0, 0], ["Cs", "4j", 0, 0.2457, 0.5], ["Br", "2c", 0.5, 0, 0.5], ["Br", "4e", 0.25, 0.25, 0], ["Cl", "2d", 0, 0, 0.5]], "relaxed_in": "r²SCAN+rVV10", "starting_structure": "a calculated one from the Alexandria database"}, "ground_state": {"method": "r²SCAN+rVV10", "program": "dft", "energy_above_hull_meV_per_atom": 44, "magnetic_order": "none"}, "notes_on_the_results": {"notes": ["Without the coupling, neither edge is a threefold level that lies clear of the other bands, so no split-off energy is given."]}, "run_times": {"this_property": ["r²SCAN single point, 2 runs (8 atoms): 7 s (32 k-points) and 10 s (120 k-points) on 4 vCPUs.", "r²SCAN single point with band energies, 2 runs (8 atoms, 32 k-points): 5 s (bands at 8 k-points) and 8 s (bands at 33 k-points) on 4 vCPUs (AMD EPYC).", "r²SCAN+SOC single point with band energies (8 atoms, 32 k-points, with a search for the band edges over many further k-points): 8 s on 16 vCPUs (AMD EPYC).", "Together these used 4.1 vCPU-minutes."]}}